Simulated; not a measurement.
{"material": "amorphous SiO₂/largely crystalline HfO₂ with an oxide layer of 50% Ca and 50% Ga", "family": "dipole layers between amorphous silica and largely crystalline hafnia", "design": {"dopant": "Ca", "codopant": "Ga", "share": 50}, "added_cations_1e14_per_cm2": {"Ca": 3.63, "Ga": 3.63}, "method": "Learned potentials made this structure. NEP89 quenched the two films, and PET-MAD relaxed them, and then, with every mass set to 25 u, melted the middle of the stack at 5000 K, held it at 3200 K for 4.5 ps, cooled it to 1400 K in 9 ps and then to 100 K, and relaxed it. r²SCAN at 500 eV (PAW, Γ point, dipole correction) then relaxed it for up to 12 steps, towards 0.12 eV/Å. Atoms tagged 0 stayed where the potentials put them, and those tagged 2 moved as one body. The undoped stacks' and crystalline oxides' values were calculated beforehand in the DFT code, with the same PAW files. A threshold shift is the vacuum step of a blank, which is the same stack with a layer of HfO₂, less this stack's.", "check_against_measurements": "This method missed its check: for six elements, differences between mean shifts were 0.32 V off, where 0.25 was allowed and predicting no change gives 0.44. That supports a large change's direction, and not its size. The other quantities are unchecked. No measured shift was compared for Ca. No measured shift was compared for Ga.", "limits": "There is no silicon channel, gate metal or fixed charge, and the layer was put at the interface by hand. The potentials have no explicit long-range electrostatics. PET-MAD's energies favour large dipoles more than r²SCAN's do, so it probably exaggerates differences between layers. The slab's free faces can set its gap. The melt's height is fixed by an assumed volume for each oxide, which the added thickness mostly repeats.", "note": "This is one small glass. Its step scatters from glass to glass by 0.6 to 1.2 V, depending on the layer, so only the mean of many is a prediction. A state's shares are as the DFT code divides it among the atoms, and another division would give other shares.", "zero_of_the_shifts": "The blank only adds HfO₂ to HfO₂, which should shift nothing, yet its vacuum step lies 0.26 ± 0.05 V from that of the stack with no layer, for an unknown cause. So the zero of these shifts is unsure by about that much, and those from the blank were mostly more negative than the measured ones.", "threshold_shift_of_all_cells_V": {"mean": -0.454, "standard_error": 0.081, "cells": 127, "mean_from_the_stack_with_no_layer": -0.193}, "r2SCAN": {"vacuum_step_hafnia_less_silica_eV": -1.693, "slab_gap_eV": 3.863, "highest_filled_state_shares": {"O": 0.93, "Si": 0.05, "Hf": 0.0, "Ga": 0.0, "Ca": 0.02}, "lowest_empty_state_shares": {"O": 0.41, "Si": 0.01, "Hf": 0.56, "Ga": 0.01, "Ca": 0.0}, "threshold_shift_V": 0.427, "largest_force_left_eV_per_angstrom": 0.092, "dopants": {"Ca": {"effective_coordination_number": 5.25, "oxygen_bond_angstrom": 2.359, "share_of_its_oxygens_on_Si": 0.5, "share_of_its_oxygens_on_Hf": 0.61}, "Ga": {"effective_coordination_number": 4.09, "oxygen_bond_angstrom": 1.862, "share_of_its_oxygens_on_Si": 0.73, "share_of_its_oxygens_on_Hf": 0.33}}, "Si_O_Si_bridges": 40, "oxygens_on_one_Si": 17, "O_O_bonds": 0}, "structure_from_the_learned_potentials": {"cell_angstrom": [10.5, 10.5, 28.0], "elements": "O O Si O O O O O O Si Si O Si Si Si O O O Si O O O Si O O O Si Si O O Si O O O Si O Si O O Si O O O O O Si O Si O Si Si O O Si Si Si O O O O O Si O O O O Si Si O O O O Hf O O Hf Hf O O Hf O O O Hf O O O O O O O O O Hf O O O Hf Hf O O Hf O Hf O O Hf O Hf O Hf O O O Hf O Hf Hf O O O O O Hf Hf O Hf Hf Hf Hf O O O O O O Hf O O O O Hf O O O Ga O O Ca Ca O Ga O Ca O Ga O Ga Ca O O O", "tags": "011110111000001011111011111000010110111000100010011000110110111011010101211221211111222112112222112221111222212121111222221121121111112211222222111111111111111111", "positions_angstrom": [[4.499, 5.243, 7.848], [1.994, 2.537, 9.519], [4.845, 4.149, 14.113], [8.324, 6.466, 14.058], [4.363, 8.995, 11.838], [5.368, 9.921, 7.678], [7.566, 4.225, 12.714], [9.442, 0.158, 9.504], [0.29, 4.72, 13.137], [0.792, 3.009, 8.499], [7.914, 2.068, 6.224], [8.447, 5.785, 8.358], [2.76, 0.124, 5.484], [0.438, 2.083, 5.714], [7.723, 6.668, 9.52], [2.792, 8.955, 5.071], [2.842, 7.261, 12.878], [8.7, 7.996, 9.498], [1.758, 8.095, 13.878], [7.657, 6.035, 11.002], [10.051, 9.22, 11.47], [0.823, 3.657, 5.329], [4.332, 0.067, 12.307], [6.162, 1.191, 9.655], [7.434, 9.72, 10.938], [8.291, 1.644, 11.289], [2.074, 2.047, 11.075], [3.788, 9.513, 7.872], [1.086, 4.467, 7.78], [6.609, 2.054, 5.219], [2.963, 7.455, 5.901], [6.192, 6.986, 9.017], [4.731, 3.863, 5.594], [0.346, 2.319, 16.835], [4.985, 5.906, 9.322], [4.02, 1.155, 5.066], [4.218, 7.343, 11.85], [4.065, 0.148, 13.879], [5.797, 0.823, 12.161], [8.201, 5.135, 6.901], [9.337, 1.757, 5.471], [6.716, 5.608, 6.332], [0.525, 1.345, 11.306], [8.079, 3.522, 6.928], [2.84, 0.066, 7.103], [6.01, 0.874, 8.094], [5.638, 4.772, 10.281], [5.057, 2.26, 5.752], [9.622, 5.495, 6.13], [9.658, 1.544, 10.351], [0.796, 1.476, 15.468], [3.342, 8.028, 7.378], [1.396, 0.926, 5.024], [5.08, 5.308, 6.319], [9.227, 7.785, 14.5], [6.384, 5.113, 11.784], [7.493, 1.018, 7.415], [3.11, 0.801, 11.445], [5.095, 2.669, 14.824], [1.676, 6.366, 5.918], [3.894, 6.742, 10.337], [6.913, 0.745, 10.993], [9.928, 2.832, 9.412], [4.261, 6.503, 5.521], [3.365, 9.604, 9.384], [1.503, 9.511, 13.131], [0.707, 5.04, 6.268], [8.896, 9.33, 10.348], [0.707, 1.94, 7.296], [2.43, 3.24, 12.019], [5.08, 1.998, 7.365], [10.157, 1.08, 14.38], [9.051, 4.672, 21.437], [7.43, 2.387, 16.97], [9.034, 10.23, 19.359], [3.799, 2.086, 22.543], [7.299, 2.086, 22.545], [0.272, 7.42, 14.108], [5.548, 6.035, 22.918], [3.67, 1.262, 15.447], [5.593, 2.182, 18.93], [5.468, 10.173, 19.28], [2.0, 7.46, 19.065], [9.106, 8.94, 17.665], [0.295, 8.809, 21.161], [9.052, 3.23, 22.967], [3.799, 8.808, 21.158], [2.367, 8.204, 15.355], [5.963, 7.733, 15.948], [3.803, 6.086, 20.959], [7.538, 5.296, 17.087], [8.906, 7.438, 18.967], [7.293, 8.807, 21.16], [9.044, 9.921, 21.444], [7.297, 6.088, 20.959], [9.045, 0.786, 22.917], [0.329, 7.734, 17.325], [0.278, 6.323, 18.829], [5.547, 9.924, 21.447], [7.304, 3.558, 21.151], [2.048, 3.228, 22.961], [0.28, 1.081, 18.855], [1.935, 2.47, 14.777], [1.91, 8.924, 17.383], [9.014, 4.883, 19.241], [0.3, 6.089, 20.958], [5.552, 4.674, 21.436], [5.548, 0.79, 22.924], [0.296, 7.331, 22.547], [1.961, 2.281, 19.048], [3.798, 7.332, 22.547], [3.752, 8.008, 17.471], [9.043, 8.476, 22.972], [5.796, 7.488, 18.817], [9.023, 3.704, 17.238], [2.154, 10.214, 19.062], [7.286, 6.119, 18.948], [0.298, 2.085, 22.541], [2.047, 6.032, 22.914], [3.802, 3.556, 21.149], [2.047, 0.786, 22.914], [0.295, 0.838, 20.958], [7.359, 10.044, 17.36], [7.318, 1.137, 18.735], [7.294, 7.332, 22.548], [3.548, 5.227, 17.296], [2.055, 3.801, 17.699], [2.047, 9.92, 21.442], [5.566, 8.992, 17.483], [3.886, 1.142, 18.824], [1.886, 0.324, 15.91], [3.571, 2.503, 17.149], [2.049, 4.963, 19.341], [0.092, 10.22, 17.374], [3.805, 0.838, 20.96], [2.047, 8.475, 22.97], [3.801, 6.458, 18.884], [9.125, 2.244, 18.818], [7.295, 0.838, 20.961], [0.3, 3.558, 21.147], [5.544, 8.479, 22.976], [2.051, 4.672, 21.436], [9.048, 6.034, 22.916], [5.55, 3.232, 22.962], [8.878, 9.239, 13.925], [7.126, 6.369, 15.556], [0.341, 4.884, 17.348], [3.319, 4.706, 14.358], [7.481, 2.291, 14.482], [1.856, 9.278, 10.749], [5.22, 4.101, 12.58], [9.084, 4.768, 13.585], [5.515, 6.565, 12.405], [5.532, 3.762, 17.246], [4.337, 0.093, 16.978], [10.258, 10.142, 13.138], [5.55, 5.004, 19.285], [1.823, 3.954, 13.551], [3.983, 6.666, 15.478], [8.914, 3.813, 15.208], [8.649, 7.774, 16.03], [5.748, 5.12, 15.093]]}, "structure_after_r2SCAN": {"cell_angstrom": [10.5, 10.5, 28.0], "elements": "O O Si O O O O O O Si Si O Si Si Si O O O Si O O O Si O O O Si Si O O Si O O O Si O Si O O Si O O O O O Si O Si O Si Si O O Si Si Si O O O O O Si O O O O Si Si O O O O Hf O O Hf Hf O O Hf O O O Hf O O O O O O O O O Hf O O O Hf Hf O O Hf O Hf O O Hf O Hf O Hf O O O Hf O Hf Hf O O O O O Hf Hf O Hf Hf Hf Hf O O O O O O Hf O O O O Hf O O O Ga O O Ca Ca O Ga O Ca O Ga O Ga Ca O O O", "tags": "011110111000001011111011111000010110111000100010011000110110111011010101211221211111222112112222112221111222212121111222221121121111112211222222111111111111111111", "positions_angstrom": [[4.499, 5.243, 7.848], [1.996, 2.496, 9.483], [4.809, 4.23, 13.957], [8.284, 6.569, 13.859], [4.442, 9.013, 11.778], [5.368, 9.921, 7.678], [7.61, 4.286, 12.553], [9.412, 0.231, 9.43], [0.302, 4.86, 12.943], [0.792, 3.009, 8.499], [7.914, 2.068, 6.224], [8.447, 5.785, 8.358], [2.76, 0.124, 5.484], [0.438, 2.083, 5.714], [7.711, 6.742, 9.443], [2.792, 8.955, 5.071], [2.795, 7.353, 12.728], [8.675, 8.07, 9.342], [1.707, 8.179, 13.734], [7.645, 6.175, 10.948], [10.074, 9.22, 11.322], [0.823, 3.657, 5.329], [4.35, 0.072, 12.251], [6.154, 1.214, 9.651], [7.45, 9.734, 10.876], [8.297, 1.649, 11.286], [2.086, 2.01, 11.032], [3.788, 9.513, 7.872], [1.086, 4.467, 7.78], [6.609, 2.054, 5.219], [2.963, 7.455, 5.901], [6.18, 7.046, 8.93], [4.731, 3.863, 5.594], [0.26, 2.389, 16.672], [5.0, 5.952, 9.266], [4.02, 1.155, 5.066], [4.226, 7.381, 11.77], [4.059, 0.148, 13.817], [5.82, 0.834, 12.148], [8.201, 5.135, 6.901], [9.337, 1.757, 5.471], [6.716, 5.608, 6.332], [0.511, 1.34, 11.284], [8.079, 3.522, 6.928], [2.84, 0.066, 7.103], [6.01, 0.874, 8.094], [5.697, 4.826, 10.194], [5.057, 2.26, 5.752], [9.622, 5.495, 6.13], [9.649, 1.573, 10.323], [0.737, 1.583, 15.3], [3.342, 8.028, 7.378], [1.396, 0.926, 5.024], [5.08, 5.308, 6.319], [9.173, 7.905, 14.286], [6.411, 5.171, 11.69], [7.493, 1.018, 7.415], [3.125, 0.781, 11.387], [5.01, 2.759, 14.688], [1.676, 6.366, 5.918], [3.902, 6.764, 10.271], [6.922, 0.75, 10.97], [9.936, 2.879, 9.422], [4.261, 6.503, 5.521], [3.373, 9.607, 9.38], [1.487, 9.604, 13.009], [0.707, 5.04, 6.268], [8.898, 9.37, 10.232], [0.707, 1.94, 7.296], [2.446, 3.211, 11.962], [5.08, 1.998, 7.365], [10.128, 1.19, 14.195], [8.991, 4.765, 21.232], [7.381, 2.481, 16.766], [8.974, 10.322, 19.156], [3.739, 2.178, 22.337], [7.239, 2.179, 22.339], [0.221, 7.511, 13.93], [5.488, 6.127, 22.712], [3.606, 1.351, 15.295], [5.548, 2.263, 18.741], [5.404, 10.252, 19.086], [1.938, 7.545, 18.86], [9.046, 9.033, 17.468], [0.235, 8.902, 20.956], [8.992, 3.323, 22.761], [3.739, 8.901, 20.953], [2.304, 8.27, 15.211], [5.917, 7.829, 15.756], [3.743, 6.179, 20.754], [7.509, 5.402, 16.882], [8.837, 7.526, 18.761], [7.233, 8.9, 20.954], [8.984, 10.014, 21.239], [7.237, 6.181, 20.754], [8.985, 0.879, 22.712], [0.259, 7.81, 17.13], [0.213, 6.405, 18.62], [5.487, 10.017, 21.242], [7.244, 3.651, 20.946], [1.988, 3.32, 22.755], [0.22, 1.171, 18.656], [1.882, 2.623, 14.684], [1.848, 8.991, 17.213], [8.96, 4.97, 19.039], [0.24, 6.182, 20.752], [5.492, 4.767, 21.23], [5.488, 0.882, 22.718], [0.236, 7.424, 22.342], [1.886, 2.379, 18.862], [3.738, 7.425, 22.342], [3.706, 8.089, 17.292], [8.983, 8.569, 22.766], [5.758, 7.576, 18.605], [8.971, 3.79, 17.039], [2.094, 10.309, 18.881], [7.23, 6.209, 18.749], [0.238, 2.178, 22.336], [1.987, 6.125, 22.708], [3.742, 3.649, 20.944], [1.987, 0.878, 22.709], [0.235, 0.93, 20.752], [7.298, 10.132, 17.165], [7.271, 1.23, 18.528], [7.234, 7.425, 22.343], [3.494, 5.312, 17.091], [2.001, 3.887, 17.501], [1.987, 10.012, 21.237], [5.505, 9.09, 17.286], [3.831, 1.23, 18.64], [1.821, 0.428, 15.729], [3.527, 2.589, 16.998], [1.997, 5.054, 19.136], [0.041, 10.292, 17.19], [3.745, 0.93, 20.755], [1.987, 8.568, 22.765], [3.755, 6.539, 18.676], [9.064, 2.336, 18.633], [7.235, 0.931, 20.755], [0.24, 3.65, 20.942], [5.484, 8.572, 22.771], [1.991, 4.764, 21.23], [8.988, 6.127, 22.71], [5.49, 3.325, 22.757], [8.855, 9.358, 13.702], [7.086, 6.475, 15.356], [0.29, 4.967, 17.146], [3.3, 4.833, 14.153], [7.424, 2.44, 14.231], [1.857, 9.168, 10.692], [5.272, 4.103, 12.455], [9.101, 4.889, 13.422], [5.494, 6.578, 12.351], [5.479, 3.841, 17.054], [4.261, 0.175, 16.804], [10.258, 10.261, 12.947], [5.491, 5.094, 19.078], [1.796, 4.051, 13.4], [3.953, 6.76, 15.292], [8.912, 3.908, 15.018], [8.589, 7.908, 15.812], [5.725, 5.19, 14.93]]}, "run_times": ["melt and quench of 2 cells with the learned potential PET-MAD, 64 runs (162 atoms): 1,924 to 5,153 s each on 4 vCPUs (AMD EPYC, Intel Xeon).", "r²SCAN relaxation, 127 runs (162 atoms): 104 to 951 s each on 16 vCPUs (AMD EPYC, Intel Xeon).", "HSE06 single point, 4 runs (162 atoms): 453 to 1,264 s each on 16 vCPUs (AMD EPYC, Intel Xeon)."]}